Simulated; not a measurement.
{"formula": "Y12Co5Ag", "space_group": "Immm", "property": "relaxed structure and formation energy", "method": {"name": "r²SCAN", "program": "dft", "known_error": "On magnetic metals in our tests, it missed measured formation enthalpies by 0.08 eV per atom and volumes by 2% on average. Its competing phases and elements may have used any of our builds. Put on one zero, their energies agreed within 0.13 meV per atom in nine of ten, but about one magnetic run in fifty ended in another state."}, "notes": ["A learned potential took the relaxation's first steps, and DFT finished it. No distortion of lower symmetry was looked for, except any that an order of spins or orbitals brings, so the crystal may be unstable against one.", "The hull is built from a list of measured and predicted phases of these elements, in the same method. Most of those were relaxed by a learned potential and then loosely by DFT, which in a few left the potential's cell as it was.", "In our tests the cohesive energies of 22 transition metals missed by 0.4 eV per atom on average, and a compound carries its elements' errors in proportion.", "The states at the Fermi level are averaged over about 0.1 eV.", "A label such as Y1 counts that element's sites, in the structure's order.", "The formation energy is relative to hcp Y (ferromagnetic in r²SCAN, unlike the real metal; the moments lower that metal by about 40 meV per Y atom), ferromagnetic fcc Co (lower in r²SCAN than its usual form) and fcc Ag.", "Our list of phases has no other structure of this formula, so none was compared.", "r²SCAN puts the magnetic metals Cr, Fe and Co too low in energy beside many of their compounds, so one that has been made can seem unstable, most of all where that element is among its competing phases. In our tests, the formation energies of CoSb, Co₂P, Zr₂Co, HfCo₂, FeGe, FeSi and Cr₃Si lay about 0.1 to 0.2 eV per atom above measured ones, but those of Pt's alloys with Cr or Fe (CrPt₃, FePt, FePt₃ and Fe₃Pt) lay about as far below.", "r²SCAN can give a metal moments that are too large, or that the real one lacks, and can choose the wrong order."], "values": {"formation_energy_eV_per_atom": -0.091, "energy_above_hull_meV_per_atom": 11, "cohesive_energy_eV_per_atom": 4.31, "band_gap_eV": 0.0, "states_at_fermi_level_per_eV_per_atom": 0.7, "unenhanced_sommerfeld_coefficient_mJ_per_K2_per_mol_of_atoms": 1.64, "density_g_per_cm3": 5.51, "volume_Å3_per_atom": 24.61, "magnetic_order": "antiferromagnetic", "kind_of_order_is_decided_in_this_method": true, "net_moment_μB_per_formula_unit": 0.0, "dimensions_of_bonding": 3, "is_polar": false, "nearest_neighbours_Å": {"Co–Co": 2.16, "Y–Co": 2.77, "Y–Ag": 3.34}, "neighbours": {"Y1": "3 Co (1 at 2.77, 1 at 2.84 and 1 at 3.36 Å, the nearest two 81° apart), 1 Ag at 3.36 Å and 8 Y at 3.44 to 3.63 Å", "Y2": "3 Co (1 at 2.79 and 2 at 2.84 Å), 1 Ag at 3.34 Å and 9 Y at 3.48 to 3.62 Å", "Y3": "4 Co (2 at 2.87, 1 at 3.20 and 1 at 3.30 Å), 9 Y at 3.44 to 3.63 Å and 1 Ag at 3.65 Å", "Co1": "8 Y (4 at 2.84 and 4 at 3.20 Å)", "Co2 and Co3": "1 Co at 2.16 to 2.28 Å and 8 Y (6 at 2.77 to 2.87 and 2 at 3.30 to 3.36 Å)", "Ag": "12 Y (4 at 3.34, 4 at 3.36 and 4 at 3.65 Å) [icosahedron]"}, "lowest_mixture_of_other_formulas": [{"formula": "YCo", "space_group": "R-3m", "share_of_atoms": 0.556, "formation_energy_eV_per_atom": -0.116, "structure_is_from": "the Materials Project"}, {"formula": "Y", "share_of_atoms": 0.278}, {"formula": "Y2Ag", "space_group": "Pnma", "share_of_atoms": 0.167, "formation_energy_eV_per_atom": -0.221, "structure_is_by_analogy": true}], "energy_above_that_mixture_meV_per_atom": 11}, "structure": {"cell": {"a": 9.435, "b": 9.54, "c": 9.844}, "sites": [["Y", "8l", 0, 0.1964, 0.2171], ["Y", "8m", 0.2999, 0, 0.3189], ["Y", "8n", 0.2857, 0.1809, 0], ["Co", "2a", 0, 0, 0], ["Co", "4g", 0, 0.3805, 0], ["Co", "4j", 0.5, 0, 0.1096], ["Ag", "2c", 0.5, 0.5, 0]], "relaxed_in": "r²SCAN", "before_relaxation": {"source": "a guess, made by putting other elements into another crystal's structure, and relaxing or resizing it with learned potentials", "space_group": "Immm", "cell": {"a": 9.411, "b": 9.458, "c": 9.858}, "sites": [["Y", "8l", 0, 0.194, 0.2191], ["Y", "8m", 0.3058, 0, 0.316], ["Y", "8n", 0.2844, 0.181, 0], ["Co", "2a", 0, 0, 0], ["Co", "4g", 0, 0.3792, 0], ["Co", "4j", 0.5, 0, 0.1098], ["Ag", "2c", 0.5, 0.5, 0]]}}, "notes_on_the_results": {"notes": ["The relaxed crystal is itself among the listed phases, one built by analogy with a form of Dy₁₂Co₅Sn."]}, "run_times": {"relaxation_and_ground_state": ["The learned potential PET-OMat, first guess at the structure, which DFT may not use (18 atoms): 12 s on 4 vCPUs (AMD EPYC).", "r²SCAN single point, 2 runs (18 atoms): 20 s (72 k-points, light settings) and 34 s (3×3×3 k-mesh, spin-polarised) on 4 vCPUs (AMD EPYC).", "r²SCAN single point, 21 runs (spin-polarised): from 13 s (18 atoms, 72 k-points, light settings) to 1.7 min (36 atoms, 48 k-points, light settings) on 16 vCPUs (AMD EPYC), summing to 13 min.", "r²SCAN relaxation, 2 runs (spin-polarised): 45 s (18 atoms, 96 k-points, 5 steps) and 1.9 min (36 atoms, 54 k-points, 6 steps) on 16 vCPUs (AMD EPYC).", "r²SCAN single point, 6 runs (36 atoms, 48 k-points, spin-polarised, light settings): 83 s to 3.9 min each on 16 vCPUs (AMD EPYC), summing to 12 min.", "r²SCAN single point with band energies (36 atoms, 96 k-points, bands at 84 k-points, spin-polarised): 2.4 min on 16 vCPUs (AMD EPYC).", "Together these used 8.1 vCPU-hours."]}}